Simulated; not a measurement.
{"formula": "ZnNiSiO4", "space_group": "Cmcm", "property": "Bader charges", "method": {"name": "r²SCAN+U (U = 2.4 eV on Ni), with Bader's analysis of the density", "program": "our DFT code", "known_error": "In our tests on over 100 crystals, our DFT code's and VASP's mean charges of an element differed by 0.01 e in the median, and by about 0.3 e at most, in perchlorates, where our DFT code's match a calculation with all the electrons."}, "notes": ["A Bader charge is not an oxidation state: in a salt it's usually smaller, and in an alloy it also counts how the atoms share the space.", "Our own script averages the atoms' charges, and gives any maximum of the density on a bond between two like atoms of a non-metal or metalloid to those atoms.", "The remaining notes are on the crystal's structure and ground state.", "In our tests on oxides of divalent Mn or Ni, the gap in r²SCAN with a U was mostly too narrow, by up to 1.8 eV.", "r²SCAN+U can choose the wrong magnetic order, or give one to a crystal that really has none."], "values": {"mean_charges_e": {"Zn": 1.34, "Ni": 1.4, "Si": 3.3, "O": -1.51}, "mean_basin_volumes_Å3": {"Zn": 9.8, "Ni": 8.8, "Si": 2.8, "O": 12.4}}, "structure": {"cell": {"a": 5.518, "b": 8.498, "c": 6.067}, "sites": [["Zn", "4c", 0, 0.332, 0.25], ["Ni", "4a", 0, 0, 0], ["Si", "4c", 0, 0.6486, 0.25], ["O", "8f", 0, 0.2391, 0.535], ["O", "8g", 0.2333, 0.5251, 0.25]], "relaxed_in": "r²SCAN+U (U = 2.4 eV on Ni)", "starting_structure": "a calculated one from the Alexandria database"}, "ground_state": {"method": "r²SCAN+U", "program": "our DFT code", "energy_above_hull_meV_per_atom": 35, "magnetic_order": "antiferromagnetic"}, "run_times": {"this_property": ["Our DFT code, r²SCAN+U single point with Bader charges (28 atoms, 144 k-points, spin-polarised): 66 s on 16 vCPUs (Intel Xeon)."]}}